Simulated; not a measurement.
{"formula": "CuTaO3", "space_group": "Pnma", "property": "relaxed structure and formation energy", "method": {"name": "r²SCAN", "program": "dft", "known_error": "On oxides and halides in our tests, it missed measured formation enthalpies by 0.07 eV per atom and volumes by 1% on average. Its competing phases and elements may have used any of our builds. Put on one zero, their energies agreed within 0.13 meV per atom in nine of ten, but about one magnetic run in fifty ended in another state."}, "notes": ["The values with spin–orbit coupling rest on a further run, with no atom moved. All the others leave it out.", "The hull is built from a list of measured and predicted phases of these elements, in the same method. Most of those were relaxed by a learned potential and then loosely by DFT, which in a few left the potential's cell as it was.", "In our tests the cohesive energies of 22 transition metals missed by 0.4 eV per atom on average, and a compound carries its elements' errors in proportion.", "A label such as O1 counts that element's sites, in the structure's order.", "The formation energy is relative to fcc Cu, bcc Ta and O₂ molecules.", "r²SCAN binds monovalent Cu in oxides too weakly against divalent Cu and the metal, by about 0.1 eV for each Cu atom in our test against measurement. So it makes Cu₂O unstable against CuO and Cu, though the real one is stable.", "r²SCAN puts Cu's and Ag's filled d levels too high, so such a compound's gap is typically 0.8 to 1.5 eV too narrow, and can close.", "With spin–orbit coupling a gap in r²SCAN is usually too narrow, so it needn't be nearer the real one than the gap without."], "structure": {"cell": {"a": 5.602, "b": 7.701, "c": 5.2}, "sites": [["Cu", "4c", 0.07, 0.25, 0.4795], ["Ta", "4a", 0, 0, 0], ["O", "4c", 0.0209, 0.25, 0.1073], ["O", "8d", 0.2028, 0.0545, 0.6965]], "relaxed_in": "r²SCAN", "before_relaxation": {"source": "a calculated one from the Open Quantum Materials Database", "space_group": "Pnma", "cell": {"a": 5.456, "b": 7.643, "c": 5.233}, "sites": [["Cu", "4c", 0.0188, 0.25, 0.4905], ["Ta", "4a", 0, 0, 0], ["O", "4c", 0.0311, 0.25, 0.106], ["O", "8d", 0.1916, 0.0544, 0.6862]]}}, "values": {"formation_energy_eV_per_atom": -2.216, "energy_above_hull_meV_per_atom": 102, "cohesive_energy_eV_per_atom": 6.29, "band_gap_eV": 0.97, "gap_is_direct": false, "least_direct_gap_eV": 1.03, "density_g_per_cm3": 8.66, "volume_Å3_per_atom": 11.21, "magnetic_order": "none", "formation_energy_with_spin_orbit_eV_per_atom": -2.212, "band_gap_with_spin_orbit_eV": 0.86, "least_direct_gap_with_spin_orbit_eV": 0.91, "dimensions_of_bonding": 3, "is_polar": false, "nearest_neighbours_Å": {"Cu–O": 1.96, "Ta–O": 1.99}, "neighbours": {"Cu": "4 O (1 at 1.96, 2 at 2.02 and 1 at 2.57 Å) [CuO₄, all to one side, with angles of 75, 88, 96 and 127°; 2 more O at 2.94 Å]", "Ta": "6 O (2 at 1.99, 2 at 2.00 and 2 at 2.01 Å) [TaO₆ octahedron]", "O1": "2 Cu at 1.96 and 2.57 Å and 2 Ta at 2.01 Å", "O2": "2 Ta at 1.99 and 2.00 Å and 1 Cu at 2.02 Å"}, "shortest_distances_of_other_pairs_Å": {"Cu–Ta": 3.09, "Cu–Cu": 3.68, "Ta–Ta": 3.82}, "lowest_mixture_of_other_formulas": [{"formula": "Ta2O5", "space_group": "C2/c", "share_of_atoms": 0.7, "formation_energy_eV_per_atom": -3.09, "structure_is_by_analogy": true}, {"formula": "CuO", "space_group": "C2/c", "share_of_atoms": 0.2, "formation_energy_eV_per_atom": -0.771, "structure_is_from": "the Materials Project"}, {"formula": "Cu", "share_of_atoms": 0.1}], "energy_above_that_mixture_meV_per_atom": 102}, "measured": ["Measured on CuTaO3 (R-3c): band gap 2.23 eV (powder, diffuse reflectance)."], "notes_on_the_results": {"notes": ["DFT reaches this structure both by itself and after a learned potential has taken the relaxation's first steps. No distortion of lower symmetry was looked for, except any that an order of spins or orbitals brings, so the crystal may be unstable against one.", "Through its 4 O, Cu shares edges with 2 Ta, and corners with 2 Cu (Cu–O–Cu 108°) and 4 Ta. Through its 6 O, Ta shares edges with 2 Cu, and corners with 4 Cu and 6 Ta (Ta–O–Ta 147°).", "Another structure of this formula, one from the Materials Project in space group C2/m, lies 60 meV per atom below the crystal. That structure has a formation energy of −2.276 eV per atom and 13.8 Å³ per atom, and is listed with 20 atoms in its primitive cell. On its own mesh of k-points, that structure's gap is 1.8 eV in r²SCAN.", "No lower state came from starting with parallel or opposed spins.", "The band gap is indirect, from the zone-boundary point k = (0.5, 0, 0) to the zone-boundary point k = (0.5, 0, 0.5). The least direct gap lies at the zone-boundary point k = (0.5, 0, 0.5). Here k is in the reciprocal axes of the conventional cell."]}, "run_times": {"relaxation_and_ground_state": ["The learned potential PET-MAD, first guess at the structure, which DFT may not use (20 atoms): 12 s on 4 vCPUs (AMD EPYC).", "r²SCAN single point, 8 runs (20 atoms): from 11 s (72 k-points, light settings) to 44 s (192 k-points) on 4 vCPUs (AMD EPYC), summing to 3.7 min.", "r²SCAN relaxation, 2 runs (20 atoms, 6 steps): 11 s (54 k-points) and 18 s (90 k-points) on 16 vCPUs (AMD EPYC).", "r²SCAN single point with band energies, 2 runs (20 atoms, 96 k-points): 12 s (bands at 51 k-points) and 15 s (bands at 127 k-points) on 16 vCPUs (AMD EPYC).", "r²SCAN single point with band energies (20 atoms, 96 k-points, bands at 10 k-points): 19 s on 4 vCPUs (AMD EPYC).", "r²SCAN+SOC single point with band energies, 2 runs (20 atoms, 72 k-points): 18 s (bands at 14 k-points) and 26 s (with a search for the band edges over many further k-points) on 16 vCPUs (AMD EPYC).", "Together these used 44 vCPU-minutes."]}}